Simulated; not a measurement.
{"formula": "Er2Fe12P7", "space_group": "Pm", "property": "magnetic ground state among collinear orders", "method": {"name": "r²SCAN", "program": "our DFT code", "known_error": "On metals of V to Ni other than oxides and halides in our tests, it told rightly whether a magnet has a net moment or is an antiferromagnet in 82 of 96, made strong magnets' net moments 14% too large on average, and gave moments to 13 of 22 that have no magnetic order. Its competing phases and elements may have used any of our builds. Put on one zero, their energies agreed within 0.13 meV per atom in nine of ten, but about one magnetic run in fifty ended in another state."}, "notes": ["The moments are spins alone, and a site's is that within a sphere whose radius is about 0.4 of its atom's shortest bond.", "A label such as Fe4 counts that element's sites, in the structure's order.", "Moments that are too large can reverse the polarisation's sign, as they do in iron.", "Er is calculated as trivalent, with its 4f electrons held in the core, so their moment and levels are left out. Its PAW file is pslibrary's, regenerated with an added f projector that was set by agreement with VASP.", "r²SCAN puts the magnetic metals Cr, Fe and Co too low in energy beside many of their compounds, so one that has been made can seem unstable, most of all where that element is among its competing phases.", "In our tests r²SCAN made most magnetic metals' net moments too large, a few by over half. A weak moment can be several times too large, and even a large one may not be real."], "caution": "Some of these results are doubtful; see the notes after them.", "values": {"magnetic_order_without_4f_moments": "ferrimagnetic", "kind_of_order_is_decided_in_this_method": false, "net_moment_without_4f_moments_μB_per_formula_unit": 3.83, "magnetisation_without_4f_moments_T": 0.17, "site_moments_without_4f_moments_μB": {"Fe4": -2.48, "Fe1": 2.42, "Fe2": 1.57, "Fe5": 1.07, "Fe3": 2.28, "Fe6": -2.06, "Fe8": 2.38, "Fe7": -1.86, "Fe11": -1.92, "Fe12": 2.73, "Fe9": 2.74, "Fe10": -2.8, "P6": 0.04}, "spin_polarisation_at_fermi_level_percent_without_4f_moments": -3, "list_of_orders": [{"order": "the ground state's order (spins opposed in none of the Fe–Fe pairs at 2.53 Å, 1/3 at 2.59 Å, 1/3 at 2.63 Å, none at 2.69 Å and 2/3 at 2.72 Å)", "energy_meV_per_magnetic_atom": -46}, {"order": "spins opposed in none of the Fe–Fe pairs at 2.53 Å, none at 2.59 Å, 2/3 at 2.63 Å, 1/3 at 2.69 Å and 1/3 at 2.72 Å", "energy_meV_per_magnetic_atom": -19.8}, {"order": "spins opposed in none of the Fe–Fe pairs at 2.53 Å, none at 2.59 Å, none at 2.63 Å, all at 2.69 Å and all at 2.72 Å", "energy_meV_per_magnetic_atom": -7.1}, {"order": "parallel spins", "energy_meV_per_magnetic_atom": 0}, {"order": "spins opposed in all of the Fe–Fe pairs at 2.53 Å, none at 2.59 Å, all at 2.63 Å, all at 2.69 Å and all at 2.72 Å", "energy_meV_per_magnetic_atom": 10.3}]}, "structure": {"cell": {"a": 9.219, "b": 3.572, "c": 9.259, "beta": 119.3}, "sites": [["Er", "1a", 0, 0, 0], ["Er", "1b", 0.3323, 0.5, 0.6714], ["Fe", "1a", 0.0896, 0, 0.3844], ["Fe", "1a", 0.2938, 0, 0.9075], ["Fe", "1a", 0.3874, 0, 0.215], ["Fe", "1a", 0.6178, 0, 0.7128], ["Fe", "1a", 0.7784, 0, 0.1751], ["Fe", "1a", 0.8217, 0, 0.6101], ["Fe", "1b", 0.0491, 0.5, 0.7663], ["Fe", "1b", 0.2304, 0.5, 0.2852], ["Fe", "1b", 0.5488, 0.5, 0.129], ["Fe", "1b", 0.5774, 0.5, 0.4697], ["Fe", "1b", 0.7075, 0.5, 0.9431], ["Fe", "1b", 0.8972, 0.5, 0.4327], ["P", "1a", 0.0849, 0, 0.6351], ["P", "1a", 0.3749, 0, 0.459], ["P", "1a", 0.5444, 0, 0.9284], ["P", "1a", 0.6687, 0, 0.3379], ["P", "1b", 0.2517, 0.5, 0.0341], ["P", "1b", 0.7955, 0.5, 0.752], ["P", "1b", 0.9414, 0.5, 0.2016]], "relaxed_in": "r²SCAN", "starting_structure": "a calculated one from the Materials Project"}, "ground_state": {"method": "r²SCAN", "program": "our DFT code", "energy_above_hull_meV_per_atom": 27}, "notes_on_the_results": {"notes": ["By their coarse meshes of k-points, the list's energies can be several meV off.", "The polarisation is averaged over about 0.1 eV, and is negative since it favours the minority spin.", "The crystal's relaxation began in space group P-6 with 21 atoms in the primitive cell, and didn't keep that symmetry.", "The magnetic order is undecided, since the runs disagree on how the lowest states rank. One of them has a net moment of 4.2 μB per formula unit, and the values are for another. Spins are parallel out to 2.59 Å, and opposed in all of the Fe11–Fe5 pairs at 2.62 Å and in none of the Fe1–Fe8 pairs at 2.62 Å.", "No state is clearly lower than this one, of those found from 99 collinear starts. The list's distances and energies, per Fe, are from rougher runs with fewer k-points, on one structure from earlier in the search, far from the final one. With the two compared states relaxed and with the full k-points, this state lies 38 meV per Fe below parallel spins. The list leaves out further states, from +10.9 up.", "By our own fit to the orders' energies, the couplings compete. So a non-collinear order, which this search leaves out, is likely to be lower."]}}